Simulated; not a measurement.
{"formula": "Ti2Ge3Si", "space_group": "Pmma", "property": "surface energy and work function", "of": {"face": "(1 0 0)", "termination": "Ti2Ge3Si, with Ti2Ge3Si at 1.82 Å beneath it as cut"}, "method": {"name": "r²SCAN on a slab", "program": "dft", "known_error": "In our r²SCAN tests, work functions were 0.2 eV too low on average and up to 0.7 (37 faces of 16 crystals), and five elements' mean surface energies within 21% of measurement; compounds' are untested."}, "notes": ["The surface stress is rough: in our test on one face of a metal, it went from 0.8 to 1.9 N/m with the mesh and the thickness.", "The cut breaks 19.4 Ti–Ge (2.64 to 2.73 Å), 7.8 Ge–Si (2.56 Å), 3.9 Ge–Ge (2.54 Å) and 3.9 Ti–Si (2.73 Å) bonds per nm², for the two new faces together.", "The slab is bare and stoichiometric. A learned potential (PET-OMat) chose its cut and starting positions, from which r²SCAN relaxed it. A reconstruction may have been missed, and no other thickness was tried."], "structure": {"cell": {"a": 3.639, "b": 3.61, "c": 14.252}, "sites": [["Ti", "2e", 0.25, 0, 0.1079], ["Ti", "2f", 0.25, 0.5, 0.6076], ["Ge", "2e", 0.25, 0, 0.4379], ["Ge", "2e", 0.25, 0, 0.7497], ["Ge", "2f", 0.25, 0.5, 0.9379], ["Si", "2f", 0.25, 0.5, 0.2499]], "relaxed_in": "r²SCAN", "starting_structure": "an ordered model of a disordered alloy, made by putting other elements into a structure from the Materials Project or the Crystallography Open Database and relaxing it with the learned potential PET-OMat", "slab": {"atoms": 36, "thickness_A": 10.9, "surface_cell": {"a": 3.61, "b": 14.25, "gamma": 90.0}}}, "values": {"surface_energy_J_per_m2": 1.31, "work_function_eV": 4.44, "tensile_surface_stress_averaged_over_directions_N_per_m": 2.6, "outer_atoms_move_out_from_slab_middle_A": {"Ti": -0.15, "Ge": {"least": 0.04, "greatest": 0.17}, "Si": -0.02}}, "ground_state": {"method": "r²SCAN", "program": "dft", "energy_above_hull_meV_per_atom": 54, "magnetic_order": "none"}, "run_times": {"this_property": ["The learned potential PET-OMat, first guess at the structure, which DFT may not use (12 atoms): 8 s on 4 vCPUs (Intel Xeon).", "The learned potential PET-OMat, screening and relaxations of candidate slabs, 3 runs (at most 112 atoms): from 31 s (1 face) to 1.9 min (13 faces) on 16 vCPUs (Intel Xeon), summing to 3.0 min.", "r²SCAN relaxation in a fixed cell, 5 runs (cell with vacuum): from 9 s (12 atoms, 100 k-points, 4 steps) to 45 s (36 atoms, 30 k-points, 6 steps) on 16 vCPUs (AMD EPYC), summing to 2.3 min.", "r²SCAN single point, 2 runs (12 atoms, 225 k-points, cell with vacuum): 30 s each on 4 vCPUs (AMD EPYC).", "r²SCAN single point, 6 runs: from 14 s (12 atoms, 1,125 k-points) to 40 s (36 atoms, 60 k-points, cell with vacuum) on 16 vCPUs (AMD EPYC), summing to 2.8 min.", "Together these used 2.2 vCPU-hours.", "These runs were for 5 cuts of its faces together."]}}